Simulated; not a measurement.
{"formula": "BaTi6O12", "space_group": "C2/m", "property": "electric field gradients and quadrupole couplings", "method": {"name": "r²SCAN+U (U = 1.4 eV on Ti)", "program": "dft", "known_error": "In our tests on 74 crystals, none a known magnet or with a U, 83 quadrupole couplings lay typically 10% from the measured ones, but small ones can be far off, and in four salts with nearly degenerate d orbitals Fe's Mössbauer splittings were mostly 1.6 to 3 times too large."}, "notes": ["The gradients are for atoms at rest. Vzz is the tensor's principal value of largest size. A coupling is the size of eQVzz/h, for the isotope's tabulated quadrupole moment Q (Stone, IAEA, INDC(NDS)-0833, 2021). A site's number counts its element's sites in the structure's order.", "The gradients are those of the magnetic state, whose order, uneven filling of the orbitals or slight distortion can give a site a gradient or an asymmetry that the structure's symmetry forbids. Where it makes a site's atoms differ, the largest is given. An NQR line leaves out the hyperfine field of that order, which would split it.", "The remaining notes are on the crystal's structure and ground state.", "r²SCAN+U can choose the wrong magnetic order, or give one to a crystal that really has none.", "A U can give moments to a compound with one d electron that really has none, as it does the metal SrVO₃, and VO₂, whose ions really pair."], "caution": "Some of these results are doubtful; see the notes after them.", "values": {"sites": {"Ba": {"Vzz_1e21_V_per_m2": 14.8, "asymmetry": 0.04, "isotope": "137Ba", "quadrupole_coupling_size_MHz": 84.4, "highest_NQR_line_MHz": 42.2}, "Ti1": {"Vzz_1e21_V_per_m2": 1.72, "asymmetry": 0.18, "Vzz_axis": "at 85° to its shortest bond (to O)", "isotope": "49Ti", "quadrupole_coupling_size_MHz": 10.3, "highest_NQR_line_MHz": 2.19}, "Ti2": {"Vzz_1e21_V_per_m2": 1.49, "asymmetry": 0.11, "Vzz_axis": "at 84° to its shortest bond (to O)", "isotope": "49Ti", "quadrupole_coupling_size_MHz": 8.91, "highest_NQR_line_MHz": 1.91}, "Ti3": {"Vzz_1e21_V_per_m2": 1.67, "asymmetry": 0.11, "Vzz_axis": "at 22° to its shortest bond (to O)", "isotope": "49Ti", "quadrupole_coupling_size_MHz": 9.95, "highest_NQR_line_MHz": 2.13}, "Ti4": {"Vzz_1e21_V_per_m2": 1.67, "asymmetry": 0.23, "Vzz_axis": "at 31° to its shortest bond (to O)", "isotope": "49Ti", "quadrupole_coupling_size_MHz": 9.98, "highest_NQR_line_MHz": 2.13}, "O1": {"Vzz_1e21_V_per_m2": -1.91, "asymmetry": 0.33, "isotope": "17O", "quadrupole_coupling_size_MHz": 1.18, "highest_NQR_line_MHz": 0.347}, "O2": {"Vzz_1e21_V_per_m2": -1.35, "asymmetry": 0.0, "isotope": "17O", "quadrupole_coupling_size_MHz": 0.837, "highest_NQR_line_MHz": 0.251}, "O3": {"Vzz_1e21_V_per_m2": -1.28, "asymmetry": 0.03, "isotope": "17O", "quadrupole_coupling_size_MHz": 0.795, "highest_NQR_line_MHz": 0.238}, "O4": {"Vzz_1e21_V_per_m2": -2.04, "asymmetry": 0.35, "isotope": "17O", "quadrupole_coupling_size_MHz": 1.26, "highest_NQR_line_MHz": 0.371}, "O5": {"Vzz_1e21_V_per_m2": -1.8, "asymmetry": 0.45, "isotope": "17O", "quadrupole_coupling_size_MHz": 1.11, "highest_NQR_line_MHz": 0.323}, "O6": {"Vzz_1e21_V_per_m2": -1.88, "asymmetry": 0.33, "isotope": "17O", "quadrupole_coupling_size_MHz": 1.17, "highest_NQR_line_MHz": 0.343}, "O7": {"Vzz_1e21_V_per_m2": 0.78, "asymmetry": 0.56, "isotope": "17O", "quadrupole_coupling_size_MHz": 0.485, "highest_NQR_line_MHz": 0.138}, "O8": {"Vzz_1e21_V_per_m2": 0.77, "asymmetry": 0.8, "isotope": "17O", "quadrupole_coupling_size_MHz": 0.476, "highest_NQR_line_MHz": 0.13}}}, "structure": {"cell": {"a": 14.219, "b": 8.905, "c": 9.98, "beta": 133.34}, "sites": [["Ba", "4g", 0, 0.2232, 0], ["Ti", "4i", 0.1632, 0, 0.8194], ["Ti", "4i", 0.3518, 0, 0.5215], ["Ti", "8j", 0.1459, 0.1602, 0.4775], ["Ti", "8j", 0.1638, 0.3398, 0.8151], ["O", "4i", 0.1498, 0, 0.6159], ["O", "4i", 0.1579, 0, 0.3468], ["O", "4i", 0.1977, 0, 0.0514], ["O", "4i", 0.464, 0, 0.2843], ["O", "8j", 0.0402, 0.1669, 0.7252], ["O", "8j", 0.1554, 0.3345, 0.6151], ["O", "8j", 0.1621, 0.3373, 0.3589], ["O", "8j", 0.2076, 0.3379, 0.0552]], "relaxed_in": "r²SCAN+U (U = 1.4 eV on Ti)", "starting_structure": "a calculated one from the Materials Project"}, "ground_state": {"method": "r²SCAN+U", "program": "dft", "energy_above_hull_meV_per_atom": 0, "magnetic_order": "ferromagnetic", "kind_of_order_is_decided_in_this_method": false}, "notes_on_the_results": {"notes": ["Where the asymmetry is near 1, Vzz's sign and axis say little.", "The remaining notes are on the crystal's structure and ground state.", "The magnetic order is undecided, since the lowest states are too close to rank with confidence."]}, "run_times": {"this_property": ["r²SCAN+U single point with electric field gradients (38 atoms, 96 k-points, spin-polarised): 57 s on 16 vCPUs (AMD EPYC)."]}}